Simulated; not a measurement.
{"material": "amorphous SiO₂/largely crystalline HfO₂ with an oxide layer of 75% Mo and 25% P", "family": "dipole layers between amorphous silica and largely crystalline hafnia", "design": {"dopant": "Mo", "codopant": "P", "share": 25}, "added_cations_1e14_per_cm2": {"Mo": 5.44, "P": 1.81}, "method": "Learned potentials made this structure. NEP89 quenched the two films, and PET-MAD relaxed them, and then, with every mass set to 25 u, melted the middle of the stack at 5000 K, held it at 3200 K for 4.5 ps, cooled it to 1400 K in 9 ps and then to 100 K, and relaxed it. r²SCAN at 500 eV (PAW, Γ point, dipole correction) then relaxed it for up to 12 steps, towards 0.12 eV/Å. Atoms tagged 0 stayed where the potentials put them, and those tagged 2 moved as one body. The undoped stacks' and crystalline oxides' values were calculated beforehand in the DFT code, with the same PAW files. A threshold shift is the vacuum step of a blank, which is the same stack with a layer of HfO₂, less this stack's. In trials with P alone, no chain of bonds joined the silica to the hafnia in 3 of 16 cells. The shift of such a cell is that of two separate faces with the oxide between them, and not of a bonded gate stack.", "check_against_measurements": "This method missed its check: for six elements, differences between mean shifts were 0.32 V off, where 0.25 was allowed and predicting no change gives 0.44. That supports a large change's direction, and not its size. The other quantities are unchecked. No measured shift was compared for Mo. No measured shift was compared for P.", "limits": "There is no silicon channel, gate metal or fixed charge, and the layer was put at the interface by hand. The potentials have no explicit long-range electrostatics. PET-MAD's energies favour large dipoles more than r²SCAN's do, so it probably exaggerates differences between layers. The slab's free faces can set its gap. The melt's height is fixed by an assumed volume for each oxide, which the added thickness mostly repeats.", "note": "This is one small glass. Its step scatters from glass to glass by 0.6 to 1.2 V, depending on the layer, so only the mean of many is a prediction. A state's shares are as the DFT code divides it among the atoms, and another division would give other shares.", "zero_of_the_shifts": "The blank only adds HfO₂ to HfO₂, which should shift nothing, yet its vacuum step lies 0.26 ± 0.05 V from that of the stack with no layer, for an unknown cause. So the zero of these shifts is unsure by about that much, and those from the blank were mostly more negative than the measured ones. This layer's mean shift is negative from the blank and positive from the stack with no layer, so the calculation doesn't show which way it moves a threshold.", "r2SCAN": {"vacuum_step_hafnia_less_silica_eV": -0.867, "slab_gap_eV": 1.245, "highest_filled_state_shares": {"O": 0.94, "Si": 0.0, "Hf": 0.05, "Mo": 0.0, "P": 0.01}, "lowest_empty_state_shares": {"O": 0.36, "Si": 0.02, "Hf": 0.0, "Mo": 0.61, "P": 0.0}, "threshold_shift_V": -1.137, "largest_force_left_eV_per_angstrom": 0.116, "dopants": {"Mo": {"effective_coordination_number": 4.12, "oxygen_bond_angstrom": 1.8, "share_of_its_oxygens_on_Si": 0.24, "share_of_its_oxygens_on_Hf": 0.4}, "P": {"effective_coordination_number": 3.95, "oxygen_bond_angstrom": 1.546, "share_of_its_oxygens_on_Si": 0.0, "share_of_its_oxygens_on_Hf": 0.75}}, "Si_O_Si_bridges": 44, "oxygens_on_one_Si": 8, "O_O_bonds": 0}, "structure_from_the_learned_potentials": {"cell_angstrom": [10.5, 10.5, 31.0], "elements": "O O Si O Si Si Si O O O O Si O O O O O O O Si O Si O Si O Si Si O O Si O Si O O O O O Si O O Si O Si Si O O Si O O O O Si Si O O O Si O Si O O O O O O O O Si O Si Si O Hf O O Hf O Hf O O Hf O Hf O O O O O Hf Hf O O Hf O O O O Hf O O Hf O O O O O O O Hf Hf O O O O Hf O Hf O Hf Hf O O Hf Hf Hf O O Hf O O Hf O Hf O O O O Hf O Hf O O O O O O O O O Mo O O O O O O O Mo O O O O O P O O P Mo O Mo O Mo O Mo O", "tags": "0111000110110110100101010110110110111100010001011111101100011000100111012211111112222121122112112121121111221221212222211222112122222111221121211111111111111111111111111111111", "positions_angstrom": [[1.367, 3.552, 9.05], [1.475, 5.056, 11.393], [6.876, 4.886, 9.579], [4.452, 4.528, 12.46], [2.68, 0.043, 7.255], [1.785, 3.06, 7.553], [7.221, 2.867, 5.938], [1.536, 4.287, 18.578], [8.912, 8.769, 10.83], [1.906, 1.447, 7.486], [6.448, 8.355, 10.998], [5.049, 8.339, 11.781], [5.672, 4.278, 8.642], [0.787, 8.776, 12.002], [5.164, 7.016, 12.739], [3.459, 10.0, 8.601], [0.484, 1.49, 13.537], [0.466, 3.497, 6.628], [2.461, 7.602, 8.58], [10.086, 1.783, 12.187], [6.526, 1.433, 5.537], [0.857, 8.177, 13.502], [8.234, 2.994, 7.291], [7.49, 9.486, 10.572], [9.153, 5.465, 6.561], [5.676, 5.543, 12.21], [6.483, 10.311, 15.151], [6.089, 9.77, 6.771], [4.919, 9.814, 12.476], [5.904, 0.636, 12.449], [8.081, 5.749, 8.879], [10.38, 9.436, 10.839], [0.371, 2.812, 11.261], [5.876, 3.805, 6.151], [0.22, 7.134, 19.741], [0.758, 6.586, 13.429], [6.004, 5.763, 10.638], [1.595, 3.616, 10.625], [10.291, 7.312, 7.874], [7.688, 7.738, 7.349], [4.943, 3.433, 7.462], [7.774, 9.38, 14.803], [8.811, 6.591, 7.682], [9.366, 3.856, 6.408], [3.839, 0.305, 6.107], [3.809, 8.264, 10.736], [5.399, 0.698, 6.503], [3.01, 2.936, 10.977], [9.483, 5.018, 12.277], [6.987, 4.801, 12.87], [2.34, 8.538, 14.114], [0.522, 5.182, 12.716], [8.204, 4.035, 12.077], [5.242, 8.067, 8.561], [7.699, 3.838, 10.534], [3.16, 2.588, 13.622], [3.756, 8.474, 9.132], [8.5, 3.417, 5.019], [6.584, 8.789, 7.938], [7.148, 0.306, 11.456], [10.261, 8.76, 14.513], [1.533, 9.385, 6.958], [3.312, 3.668, 7.252], [7.314, 9.8, 8.987], [6.358, 0.912, 13.976], [0.505, 9.265, 9.351], [5.182, 1.82, 7.694], [9.214, 9.386, 15.578], [8.687, 2.538, 12.573], [3.965, 3.004, 12.288], [1.046, 8.33, 8.137], [10.045, 0.454, 11.292], [8.406, 9.626, 24.447], [4.908, 0.561, 25.974], [1.362, 6.763, 22.015], [10.386, 8.143, 21.89], [1.328, 4.03, 22.204], [1.577, 0.065, 20.126], [2.662, 8.944, 20.142], [4.931, 9.219, 22.25], [10.16, 2.693, 21.72], [10.154, 5.493, 24.165], [1.402, 4.374, 24.451], [3.156, 0.238, 24.162], [3.154, 5.485, 24.156], [10.221, 9.701, 20.626], [10.156, 0.243, 24.154], [8.203, 4.224, 22.268], [4.94, 5.119, 20.464], [6.656, 6.961, 25.547], [1.404, 0.56, 25.975], [9.045, 8.425, 16.932], [6.871, 9.478, 18.112], [1.402, 3.002, 25.925], [4.84, 4.15, 22.341], [9.889, 1.68, 19.98], [4.901, 3.003, 25.929], [6.414, 2.59, 21.869], [3.154, 2.959, 23.969], [5.018, 10.011, 18.759], [8.447, 0.133, 20.621], [8.403, 5.813, 25.981], [1.514, 9.32, 22.376], [1.369, 1.517, 21.684], [3.174, 3.704, 20.344], [5.275, 6.708, 18.988], [10.155, 8.216, 23.968], [6.655, 8.214, 23.964], [6.532, 8.151, 21.851], [10.156, 6.963, 25.553], [4.905, 5.812, 25.97], [5.141, 6.754, 21.739], [10.156, 2.967, 23.967], [9.799, 4.651, 20.59], [3.156, 6.958, 25.544], [3.155, 8.211, 23.96], [10.157, 1.71, 25.549], [6.657, 0.242, 24.157], [6.656, 1.708, 25.552], [3.214, 2.481, 21.956], [7.233, 8.921, 20.069], [8.406, 0.56, 25.975], [1.405, 9.625, 24.446], [3.156, 1.708, 25.553], [1.499, 5.27, 20.558], [8.335, 1.658, 21.979], [8.405, 8.255, 25.92], [3.195, 7.922, 21.725], [4.904, 8.253, 25.918], [8.407, 3.002, 25.922], [4.905, 4.37, 24.45], [6.656, 5.489, 24.159], [8.406, 4.377, 24.452], [4.869, 1.585, 22.474], [1.187, 7.159, 17.079], [8.36, 9.314, 22.326], [1.408, 8.253, 25.919], [4.907, 9.624, 24.446], [4.456, 1.934, 18.477], [10.115, 1.303, 17.843], [1.407, 5.812, 25.976], [6.186, 1.012, 20.266], [6.65, 2.963, 23.972], [6.47, 7.851, 16.938], [9.129, 4.719, 15.404], [9.294, 5.992, 17.863], [0.501, 2.408, 16.074], [8.881, 6.647, 21.981], [0.966, 4.068, 13.88], [8.573, 4.656, 16.994], [3.601, 0.853, 20.452], [6.605, 0.327, 16.639], [4.159, 6.484, 16.284], [6.724, 4.953, 16.893], [4.254, 4.542, 18.181], [9.013, 3.064, 17.696], [5.036, 9.477, 15.096], [2.983, 3.314, 18.123], [9.68, 0.303, 16.132], [8.444, 0.174, 18.561], [7.369, 5.735, 20.344], [6.098, 3.546, 20.211], [5.167, 1.974, 11.955], [8.526, 5.358, 21.217], [2.804, 3.134, 16.364], [0.542, 9.568, 18.276], [4.834, 0.841, 19.501], [3.226, 9.605, 15.334], [2.478, 0.687, 15.192], [1.549, 2.516, 14.701], [1.604, 1.47, 18.533], [0.028, 7.844, 18.066], [2.949, 9.146, 16.905], [5.517, 6.36, 17.286], [3.144, 6.272, 20.375]]}, "structure_after_r2SCAN": {"cell_angstrom": [10.5, 10.5, 31.0], "elements": "O O Si O Si Si Si O O O O Si O O O O O O O Si O Si O Si O Si Si O O Si O Si O O O O O Si O O Si O Si Si O O Si O O O O Si Si O O O Si O Si O O O O O O O O Si O Si Si O Hf O O Hf O Hf O O Hf O Hf O O O O O Hf Hf O O Hf O O O O Hf O O Hf O O O O O O O Hf Hf O O O O Hf O Hf O Hf Hf O O Hf Hf Hf O O Hf O O Hf O Hf O O O O Hf O Hf O O O O O O O O O Mo O O O O O O O Mo O O O O O P O O P Mo O Mo O Mo O Mo O", "tags": "0111000110110110100101010110110110111100010001011111101100011000100111012211111112222121122112112121121111221221212222211222112122222111221121211111111111111111111111111111111", "positions_angstrom": [[1.367, 3.552, 9.05], [1.507, 5.01, 11.401], [6.884, 4.868, 9.581], [4.482, 4.446, 12.512], [2.68, 0.043, 7.255], [1.785, 3.06, 7.553], [7.221, 2.867, 5.938], [1.364, 4.203, 18.429], [8.913, 8.722, 10.802], [1.906, 1.447, 7.486], [6.46, 8.303, 10.973], [5.069, 8.286, 11.77], [5.672, 4.278, 8.642], [0.793, 8.692, 11.946], [5.172, 6.964, 12.726], [3.459, 10.0, 8.601], [0.487, 1.41, 13.537], [0.466, 3.497, 6.628], [2.461, 7.602, 8.58], [10.121, 1.732, 12.195], [6.526, 1.433, 5.537], [0.836, 8.121, 13.454], [8.234, 2.994, 7.291], [7.496, 9.447, 10.564], [9.153, 5.465, 6.561], [5.68, 5.479, 12.219], [6.434, 10.293, 15.108], [6.089, 9.77, 6.771], [4.951, 9.76, 12.462], [5.911, 0.596, 12.423], [8.081, 5.749, 8.879], [10.372, 9.402, 10.832], [0.447, 2.74, 11.276], [5.876, 3.805, 6.151], [0.12, 6.927, 19.576], [0.776, 6.53, 13.429], [5.99, 5.71, 10.644], [1.634, 3.58, 10.623], [10.291, 7.312, 7.874], [7.688, 7.738, 7.349], [4.943, 3.433, 7.462], [7.681, 9.305, 14.746], [8.811, 6.591, 7.682], [9.366, 3.856, 6.408], [3.839, 0.305, 6.107], [3.82, 8.244, 10.729], [5.399, 0.698, 6.503], [3.075, 2.937, 10.912], [9.512, 4.979, 12.24], [7.016, 4.765, 12.854], [2.299, 8.523, 14.069], [0.54, 5.132, 12.714], [8.231, 3.998, 12.061], [5.242, 8.067, 8.561], [7.722, 3.818, 10.514], [3.092, 2.485, 13.549], [3.756, 8.474, 9.132], [8.5, 3.417, 5.019], [6.584, 8.789, 7.938], [7.168, 0.26, 11.454], [10.178, 8.69, 14.395], [1.533, 9.385, 6.958], [3.312, 3.668, 7.252], [7.314, 9.8, 8.987], [6.36, 0.903, 13.943], [0.505, 9.265, 9.351], [5.182, 1.82, 7.694], [9.139, 9.28, 15.487], [8.722, 2.506, 12.544], [3.962, 2.938, 12.276], [1.046, 8.33, 8.137], [10.041, 0.41, 11.289], [8.175, 9.449, 24.332], [4.677, 0.385, 25.86], [1.114, 6.564, 21.908], [10.148, 7.925, 21.79], [1.155, 3.837, 22.112], [1.393, -0.106, 20.059], [2.482, 8.772, 20.052], [4.674, 9.027, 22.138], [10.031, 2.496, 21.648], [9.922, 5.317, 24.051], [1.17, 4.198, 24.336], [2.925, 0.061, 24.048], [2.923, 5.309, 24.042], [10.03, 9.443, 20.492], [9.925, 0.066, 24.04], [7.915, 4.095, 22.11], [4.75, 4.941, 20.316], [6.425, 6.785, 25.433], [1.173, 0.383, 25.861], [8.999, 8.29, 16.81], [6.715, 9.391, 18.016], [1.17, 2.826, 25.81], [4.571, 3.961, 22.208], [9.841, 1.431, 19.9], [4.67, 2.827, 25.814], [6.232, 2.398, 21.762], [2.922, 2.783, 23.854], [4.826, 9.885, 18.591], [8.316, -0.044, 20.506], [8.172, 5.637, 25.867], [1.293, 9.122, 22.248], [1.207, 1.318, 21.638], [2.916, 3.514, 20.198], [5.057, 6.569, 18.851], [9.923, 8.04, 23.854], [6.424, 8.038, 23.85], [6.33, 8.05, 21.743], [9.924, 6.787, 25.439], [4.674, 5.636, 25.856], [5.132, 6.538, 21.555], [9.925, 2.79, 23.853], [9.67, 4.418, 20.533], [2.925, 6.782, 25.429], [2.924, 8.035, 23.845], [9.926, 1.534, 25.434], [6.426, 0.066, 24.043], [6.425, 1.532, 25.438], [3.057, 2.316, 21.855], [7.039, 8.793, 19.944], [8.175, 0.384, 25.86], [1.174, 9.449, 24.332], [2.924, 1.532, 25.438], [1.316, 5.086, 20.453], [8.172, 1.505, 21.829], [8.174, 8.079, 25.806], [2.975, 7.76, 21.634], [4.673, 8.077, 25.804], [8.176, 2.825, 25.808], [4.674, 4.194, 24.335], [6.425, 5.313, 24.044], [8.174, 4.201, 24.338], [4.687, 1.391, 22.375], [1.135, 7.071, 16.944], [8.162, 9.15, 22.215], [1.176, 8.077, 25.805], [4.675, 9.448, 24.332], [4.273, 1.8, 18.366], [9.993, 1.196, 17.755], [1.176, 5.636, 25.862], [5.998, 0.829, 20.14], [6.419, 2.787, 23.857], [6.364, 7.764, 16.846], [8.956, 4.445, 15.316], [9.263, 5.85, 17.66], [0.363, 2.338, 16.014], [8.572, 6.485, 21.691], [0.947, 4.031, 13.895], [8.445, 4.501, 16.92], [3.418, 0.692, 20.324], [6.547, 0.31, 16.591], [4.089, 6.337, 16.13], [6.601, 4.84, 16.82], [4.073, 4.372, 18.124], [8.868, 2.923, 17.68], [4.974, 9.486, 15.063], [2.78, 3.166, 18.056], [9.61, 0.191, 16.047], [8.329, 0.03, 18.465], [7.324, 5.34, 19.904], [5.84, 3.329, 20.116], [5.164, 1.916, 11.912], [8.321, 5.124, 20.987], [2.707, 3.038, 16.218], [0.47, 9.469, 18.194], [4.646, 0.695, 19.373], [3.166, 9.554, 15.324], [2.398, 0.623, 15.249], [1.515, 2.489, 14.726], [1.511, 1.443, 18.433], [-0.029, 7.725, 17.945], [2.881, 8.981, 16.856], [5.417, 6.264, 17.172], [2.975, 6.09, 20.366]]}, "run_times": ["melt and quench of 2 cells with the learned potential PET-MAD, 64 runs (175 atoms): 2,249 to 5,786 s each on 4 vCPUs (AMD EPYC, Intel Xeon).", "r²SCAN relaxation, 127 runs (175 atoms): 171 to 1,363 s each on 16 vCPUs (AMD EPYC, Intel Xeon).", "HSE06 single point, 3 runs (175 atoms): 626 to 751 s each on 16 vCPUs (AMD EPYC).", "r²SCAN relaxation (175 atoms): 1,046 s on 16 vCPUs (Intel Xeon)."]}